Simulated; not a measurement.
{"formula": "Ba3CaSn2O6", "space_group": "P-3m1", "property": "phonon spectrum", "method": {"name": "harmonic phonons by finite displacements in r²SCAN", "program": "Our DFT code for the forces and phonopy 4.13 for the interpolation, with our own scripts for the force constants and sums", "known_error": "In our tests of r²SCAN, 11 of 136 crystals with a measured structure had an imaginary mode, and in 7 crystals whose lowest mode was at 20i to 73i cm⁻¹, VASP's lay within 9 cm⁻¹ of it."}, "notes": ["The force constants are from frozen waves at 4 distinct wavevectors, on a superlattice that is at least 12 Å across.", "The LO–TO splitting is from Born charges and ε∞ found by perturbation theory in our DFT code with r²SCAN.", "The zone's boundary is listed only where a wave doubles the cell.", "The dispersion's lines are in the reciprocal axes of the conventional cell, and run from Γ up to the wave that doubles the primitive cell. A point with * is interpolated, which is least sure for the lowest branches, and can make a real mode imaginary. At ζ = 0 the longitudinal modes have their shift for that direction.", "A negative frequency is an imaginary one.", "The values leave out spin–orbit coupling.", "The remaining notes are on the crystal's structure and ground state.", "The gap in r²SCAN is typically 20 to 30% too narrow, by our tests."], "caution": "Some of these results are doubtful; see the notes after them.", "values": {"has_imaginary_modes": true, "most_imaginary_frequency_cm-1": -105, "most_imaginary_at": "A", "highest_frequency_cm-1": 682, "optical_frequencies_at_gamma_cm-1": [-102, -57, 48, 48, 59, 59, 92, 99, 99, 104, 107, 107, 145, 145, 152, 155, 155, 170, 253, 253, 268, 268, 282, 282, 284, 302, 387, 548, 548, 550, 550, 628, 682], "frequencies_at_zone_boundary_cm-1": {"A": [-105, -52, 35, 35, 37, 37, 72, 72, 74, 74, 88, 112, 115, 115, 117, 133, 133, 152, 158, 169, 169, 258, 258, 269, 269, 277, 278, 278, 377, 420, 546, 546, 553, 553, 665, 681], "L": [-44, 47, 58, 61, 68, 75, 80, 89, 93, 97, 116, 116, 120, 122, 133, 134, 152, 172, 176, 192, 211, 229, 243, 247, 262, 276, 286, 301, 348, 371, 549, 550, 570, 615, 627, 659], "M": [16, 28, 58, 58, 59, 70, 72, 85, 93, 95, 97, 111, 111, 125, 127, 135, 150, 163, 164, 190, 236, 237, 242, 250, 273, 283, 284, 285, 346, 366, 547, 552, 561, 622, 640, 659]}, "dispersion_cm-1": {"(ζ, 0, 0)": {"ζ = 0": [-102, -57, 0, 0, 0, 48, 59, 59, 72, 92, 99, 104, 107, 107, 121, 145, 145, 152, 155, 170, 192, 253, 258, 268, 282, 282, 284, 301, 302, 387, 548, 548, 550, 619, 628, 682], "ζ = 1/4*": [-62, -16, 37, 49, 50, 64, 67, 77, 79, 92, 97, 101, 112, 113, 122, 143, 147, 158, 163, 164, 216, 246, 256, 258, 271, 284, 285, 296, 324, 379, 548, 552, 554, 623, 630, 672], "ζ = 1/2": [16, 28, 58, 58, 59, 70, 72, 85, 93, 95, 97, 111, 111, 125, 127, 135, 150, 163, 164, 190, 236, 237, 242, 250, 273, 283, 284, 285, 346, 366, 547, 552, 561, 622, 640, 659]}, "(ζ, ζ, 0)": {"ζ = 0": [-102, -57, 0, 0, 0, 48, 59, 59, 72, 92, 99, 104, 107, 107, 121, 145, 145, 152, 155, 170, 192, 253, 258, 268, 282, 282, 284, 301, 302, 387, 548, 548, 550, 619, 628, 682], "ζ = 1/3*": [47, 47, 49, 73, 73, 77, 86, 87, 87, 93, 107, 107, 120, 121, 127, 127, 149, 149, 190, 190, 208, 239, 249, 249, 279, 279, 282, 292, 354, 354, 548, 548, 564, 632, 632, 657], "ζ = 1/2": [16, 28, 58, 58, 59, 70, 72, 85, 93, 95, 97, 111, 111, 125, 127, 135, 150, 163, 164, 190, 236, 237, 242, 250, 273, 283, 284, 285, 346, 366, 547, 552, 561, 622, 640, 659]}, "(0, 0, ζ)": {"ζ = 0": [-102, -57, 0, 0, 0, 48, 48, 59, 59, 99, 99, 102, 104, 107, 107, 145, 145, 155, 155, 169, 170, 253, 253, 268, 268, 282, 282, 284, 387, 410, 548, 548, 550, 550, 670, 682], "ζ = 1/4*": [-103, -54, 23, 23, 44, 44, 56, 62, 62, 88, 88, 108, 111, 112, 112, 137, 137, 160, 164, 164, 167, 256, 256, 268, 268, 280, 281, 281, 381, 415, 547, 547, 552, 552, 667, 682], "ζ = 1/2": [-105, -52, 35, 35, 37, 37, 72, 72, 74, 74, 88, 112, 115, 115, 117, 133, 133, 152, 158, 169, 169, 258, 258, 269, 269, 277, 278, 278, 377, 420, 546, 546, 553, 553, 665, 681]}}, "density_of_states": {"bin_width_cm-1": 40, "percent_of_modes": [2, 15, 18, 12, 6, 3, 13, 6, 2, 3, 0, 0, 0, 7, 2, 4, 4, 0], "percent_imaginary": 2.4}, "mean_frequency_cm-1": null, "zero_point_energy_meV_per_atom": null, "vibrational_entropy_J_per_K_mol_atoms": null, "isochoric_heat_capacity_J_per_K_mol_atoms": null}, "structure": {"cell": {"a": 6.116, "c": 7.067}, "sites": [["Ba", "1a", 0, 0, 0], ["Ba", "2d", "1/3", "2/3", 0.3766], ["Ca", "1b", 0, 0, 0.5], ["Sn", "2d", "1/3", "2/3", 0.8531], ["O", "6i", 0.1731, 0.8269, 0.6963]], "relaxed_in": "r²SCAN", "starting_structure": "a calculated one from the Alexandria database"}, "ground_state": {"method": "r²SCAN", "program": "our DFT code", "energy_above_hull_meV_per_atom": 0, "magnetic_order": "none"}, "notes_on_the_results": {"notes": ["There are imaginary modes at 3 of the 4 wavevectors that were calculated. The lowest calculated mode is 105i cm⁻¹ at A. It has 100% of its kinetic energy on O, and moves the atoms mostly perpendicular to c. O moves furthest. So the crystal would distort at 0 K, unless zero-point motion prevents it. Heat can make such a structure stable, which harmonic phonons can't show.", "The optical frequencies at Γ are without the shift of the longitudinal modes, which takes none above the highest.", "The sums over the modes don't count as values, since they need every mode to be real. With every imaginary mode, which is 2.4% of all, taken as a real one of the same size, the sums over the zone give a mean frequency of 233 cm⁻¹, a zero-point energy of 43.3 meV per atom, and at 298 K an entropy of 32.0 and a heat capacity of 21.7 J/(K·mol of atoms). The lowest gap in the spectrum runs from 420 to 546 cm⁻¹."]}, "run_times": {"this_property": ["Our DFT code, r²SCAN single point (12 atoms, 144 k-points): 14 s on 4 vCPUs (AMD EPYC).", "Our DFT code, r²SCAN single point, 41 runs: from 9 s (12 atoms, 144 k-points) to 25 s (24 atoms, 72 k-points) on 16 vCPUs (AMD EPYC), summing to 12 min.", "Our DFT code, r²SCAN DFPT permittivity and Born charges with their ground state (12 atoms, 100 k-points, further k-points of its own for the field's response): 14 s on 16 vCPUs (AMD EPYC).", "phonopy, phonon spectrum and thermal properties from given force constants (12 atoms): 3 s on 4 vCPUs (AMD EPYC).", "phonopy, phonon density of states from given force constants (12 atoms): 3 s on 4 vCPUs (AMD EPYC).", "phonopy, phonon dispersion from given force constants (12 atoms): 2 s on 4 vCPUs (AMD EPYC).", "Together these used 3.4 vCPU-hours."]}}